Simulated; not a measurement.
{"formula": "CrRuP", "space_group": "P-62m", "property": "relaxed structure and formation energy", "method": {"name": "r²SCAN", "program": "dft", "known_error": "On magnetic metals in our tests, it missed measured formation enthalpies by 0.08 eV per atom and volumes by 2% on average. Its competing phases and elements may have used any of our builds. Put on one zero, their energies agreed within 0.13 meV per atom in nine of ten, but about one magnetic run in fifty ended in another state."}, "notes": ["A learned potential took the relaxation's first steps, and DFT finished it. No distortion of lower symmetry was looked for, except any that an order of spins or orbitals brings, so the crystal may be unstable against one.", "The hull is built from a list of measured and predicted phases of these elements, in the same method. Most of those were relaxed by a learned potential and then loosely by DFT, which in a few left the potential's cell as it was.", "In our tests the cohesive energies of 22 transition metals missed by 0.4 eV per atom on average, and a compound carries its elements' errors in proportion.", "The states at the Fermi level are averaged over about 0.1 eV.", "A label such as P1 counts that element's sites, in the structure's order.", "r²SCAN puts the magnetic metals Cr, Fe and Co too low in energy beside many of their compounds, so one that has been made can seem unstable, most of all where that element is among its competing phases. In our tests, the formation energies of CoSb, Co₂P, Zr₂Co, HfCo₂, FeGe, FeSi and Cr₃Si lay about 0.1 to 0.2 eV per atom above measured ones, but those of Pt's alloys with Cr or Fe (CrPt₃, FePt, FePt₃ and Fe₃Pt) lay about as far below.", "A non-collinear magnetic order, of which none was calculated, may be lower.", "r²SCAN can give a metal moments that are too large, or that the real one lacks, and can choose the wrong order.", "r²SCAN's large moments on Cr made several metals' volumes over 5% too large in our tests."], "caution": "Some of these results are doubtful; see the notes after them.", "values": {"formation_energy_eV_per_atom": -0.577, "energy_above_hull_meV_per_atom": 50, "cohesive_energy_eV_per_atom": 4.97, "band_gap_eV": 0.0, "states_at_fermi_level_per_eV_per_atom": 0.39, "unenhanced_sommerfeld_coefficient_mJ_per_K2_per_mol_of_atoms": 0.91, "density_g_per_cm3": 7.69, "volume_Å3_per_atom": 13.24, "magnetic_order": "ferrimagnetic", "kind_of_order_is_decided_in_this_method": false, "net_moment_μB_per_formula_unit": 1.04, "dimensions_of_bonding": 3, "is_polar": false, "nearest_neighbours_Å": {"Ru–P": 2.32, "Cr–P": 2.49}, "neighbours": {"Cr": "5 P (1 at 2.49 and 4 at 2.61 Å) and 6 Ru (2 at 2.76 and 4 at 2.84 Å)", "Ru": "4 P (2 at 2.32 and 2 at 2.41 Å), 6 Cr (2 at 2.76 and 4 at 2.84 Å) and 2 Ru at 2.76 Å [RuP₄ tetrahedron, angles 97 to 115°]", "P1": "6 Ru at 2.41 Å and 3 Cr at 2.49 Å [PRu₆Cr₃ tricapped trigonal prism]", "P2": "3 Ru at 2.32 Å and 6 Cr at 2.61 Å"}, "shortest_distances_of_other_pairs_Å": {"Cr–Cr": 3.25}, "lowest_mixture_of_other_formulas": [{"formula": "CrRu3P2", "space_group": "Pmc2_1", "share_of_atoms": 0.667, "formation_energy_eV_per_atom": -0.522, "structure_is_from": "Alexandria"}, {"formula": "Cr2P", "space_group": "P-62m", "share_of_atoms": 0.333, "formation_energy_eV_per_atom": -0.406, "structure_is_from": "the Materials Project"}], "energy_above_that_mixture_meV_per_atom": -93}, "structure": {"cell": {"a": 6.166, "c": 3.62}, "sites": [["Cr", "3f", 0.4044, 0, 0], ["Ru", "3g", 0.7417, 0, 0.5], ["P", "1a", 0, 0, 0], ["P", "2d", "1/3", "2/3", 0.5]], "relaxed_in": "r²SCAN", "before_relaxation": {"source": "a calculated one from the Open Quantum Materials Database", "space_group": "P-62m", "cell": {"a": 6.197, "c": 3.588}, "sites": [["Cr", "3f", 0.4049, 0, 0], ["Ru", "3g", 0.7439, 0, 0.5], ["P", "1a", 0, 0, 0], ["P", "2d", "1/3", "2/3", 0.5]]}}, "notes_on_the_results": {"notes": ["Through its 5 P, Cr shares edges with 6 Cr and 6 Ru, and corners with 10 Cr (Cr–P–Cr 120 to 138°) and 6 Ru. Through its 4 P, Ru shares edges with 6 Cr and 2 Ru, and corners with 6 Cr and 10 Ru (Ru–P–Ru 97 to 141°).", "The formation energy is relative to antiferromagnetic bcc Cr, hcp Ru and black P (measured enthalpies usually start from red P or else from white P, which lies higher).", "The crystal lies 50 meV per atom above another structure of this formula, one built by analogy with a form of MoRuP, in space group Pnma. That structure has a formation energy of −0.626 eV per atom and 13.3 Å³ per atom, and is listed with 12 atoms in its primitive cell. On its own mesh of k-points, that structure's gap is 0.1 eV in r²SCAN (a full calculation may find another magnetic order, and a gap that differs by about 1 eV).", "The magnetic order is undecided, since the lowest states are too close to rank with confidence.", "In its magnetic order, a distortion strains the crystal by up to 0.5% and shifts atoms by up to 0.05 Å, which is averaged out in the structure that is given."]}, "run_times": {"relaxation_and_ground_state": ["The learned potential PET-OMat, first guess at the structure, which DFT may not use (9 atoms): 9 s on 4 vCPUs (AMD EPYC).", "r²SCAN single point, 6 runs (9 atoms, spin-polarised): from 17 s (112 k-points) to 35 s (896 k-points) on 4 vCPUs (Intel Xeon), summing to 2.6 min.", "r²SCAN single point, 13 runs (spin-polarised): from 12 s (9 atoms, 539 k-points, light settings) to 67 s (18 atoms, 448 k-points) on 16 vCPUs, summing to 6.6 min.", "r²SCAN relaxation, 7 runs (spin-polarised): from 19 s (18 atoms, 162 k-points, 6 steps) to 54 s (18 atoms, 6×6×6 k-mesh, 6 steps) on 16 vCPUs, summing to 3.4 min.", "r²SCAN single point with band energies (9 atoms, 896 k-points, bands at 296 k-points, spin-polarised): 65 s on 16 vCPUs (Intel Xeon).", "Together these used 3.1 vCPU-hours."]}}